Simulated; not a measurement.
{"formula": "C5H4MgN2O5", "space_group": "P2_1", "property": "large polarons", "method": {"name": "r²SCAN+rVV10, by Fröhlich's model and Feynman's solution of it, from the band masses, the Born charges and the vibrations at Γ, with the response to a field in r²SCAN", "program": "dft", "known_error": "In our tests on six simple semiconductors and halides, the electrons' coupling lay within 20% of the value that follows from measurements in five (listed by Devreese, arXiv:cond-mat/0004497) and was half of it in CuCl (whose measured phonon we took from memory), and holes, edges of d or f bands and compounds of Pb, Bi or Po weren't tested."}, "notes": ["Masses are in electron masses, at the polar phonons' energy from each band edge, and α is the Fröhlich coupling. The model leaves out short-range forces, which can trap a carrier whatever its α.", "Here k is in the reciprocal vectors of the cell that is given.", "The remaining notes are on the crystal's structure and ground state.", "The gap in r²SCAN+rVV10 is typically 20 to 30% too narrow, by our tests."], "structure": {"cell": {"a": 7.001, "b": 7.41, "c": 7.285, "beta": 118.68}, "sites": [["Mg", "2a", 0.21, 0.0005, 0.3425], ["C", "2a", 0.0596, 0.6748, 0.058], ["C", "2a", 0.1274, 0.2858, 0.6001], ["C", "2a", 0.1581, 0.1817, 0.9588], ["C", "2a", 0.2343, 0.2272, 0.8213], ["C", "2a", 0.5046, 0.1403, 0.1237], ["O", "2a", 0.0423, 0.8784, 0.4714], ["O", "2a", 0.0755, 0.5901, 0.9172], ["O", "2a", 0.2218, 0.2389, 0.4959], ["O", "2a", 0.2211, 0.7524, 0.2102], ["O", "2a", 0.4805, 0.4618, 0.4262], ["N", "2a", 0.3282, 0.1251, 0.1444], ["N", "2a", 0.454, 0.1976, 0.9305], ["H", "2a", 0.3299, 0.6165, 0.7572], ["H", "2a", 0.3782, 0.3796, 0.4396], ["H", "2a", 0.3976, 0.5701, 0.3582], ["H", "2a", 0.4363, 0.7191, 0.1228]], "relaxed_in": "r²SCAN+rVV10", "starting_structure": "a measured one from the Crystallography Open Database"}, "values": {"electron_frohlich_coupling": null, "electron_polaron_binding_meV": null, "electron_polaron_mass_m_e": null, "hole_frohlich_coupling": 5.65, "hole_polaron_binding_meV": null, "hole_polaron_mass_m_e": null, "mean_longitudinal_polar_phonon_meV": 69}, "ground_state": {"method": "r²SCAN+rVV10", "program": "dft", "energy_above_hull_meV_per_atom": 123, "magnetic_order": "none"}, "notes_on_the_results": {"notes": ["ε∞ is 2.71 and ε₀ is 4.29, and 1/ε∞ − 1/ε₀, as a mean over directions, is 0.138. The longitudinal polar modes that screen most lie between 25 and 201 meV. One mean stands for them only roughly.", "Electrons, at a point near k = (0.5, 0.33, 0): the conductivity mass is 8.4, and α uses ⟨√m⟩² = 9.3, over 2 bands. Summed over the polar modes, α is 6.90, and with a mean phonon of 66 meV the length √(ħ/2mω) is 2.5 Å. The polaron is bound by 525 meV, and its mass is 290. With the band's anisotropy, the coupling adds to the polaron's mass, to first order, as α = 9.72 would in a round band. The bands' mixing, which is left out, would make the polaron heavier. By direction and band, the masses run from about 1.7 to 110 or more, so one mass stands for them only roughly. The polaron's binding and mass are unsure, since so strongly coupled a carrier may well trap itself and hop, which a large polaron's model doesn't describe. Many carriers would lie further from the edge than the band was followed, so the conductivity mass and the polaron's mass are rough. None of these numbers for the electrons counts as a value, since in some directions their band turns back short of the energy at which its mass is fitted, so that the fitted masses jump from one direction to the next.", "Holes, at a point near k = (0.19, 0, −0.37): the conductivity mass is 9.2, and α uses ⟨√m⟩² = 7.7. Summed over the polar modes, α is 5.65, and with a mean phonon of 71 meV the length √(ħ/2mω) is 2.6 Å. The polaron is bound by 442 meV, and its mass is 67. With the band's anisotropy, the coupling adds to the polaron's mass, to first order, as α = 6.96 would in a round band. By direction and band, the masses run from about 3.7 to 15 or more, so one mass stands for them only roughly. The polaron's binding and mass count as no value, since so strongly coupled a carrier may well trap itself and hop, which a large polaron's model doesn't describe.", "Each band within 0.12 eV of an edge is calculated out to 0.4 Å⁻¹ from it, and interpolated smoothly between the calculated directions. The conductivity mass is from the carriers' mean squared speed in those bands, by Boltzmann's weights. Their kT is set to two fifths of the phonons' energy, so that a parabolic band's current would be carried at that energy.", "For the coupling and the range of masses, a band is taken as a parabola in each direction, which understates α and the polaron's mass where it flattens further out. Where it doesn't reach the phonons' energy, the parabola is fitted where it comes nearest to that, and is rough. In the coupling, a split-off band counts by its Boltzmann factor at 300 K, or is left out if it's over 0.04 eV away and flat in some direction. A polaron's mass is the conductivity mass times the factor that Feynman's whole solution gives for the ellipsoid that best fits its band."]}, "run_times": {"this_property": ["r²SCAN+rVV10 finite-difference Γ-point phonons with their ground state (34 atoms, 32 k-points): 14 min on 16 vCPUs (Intel Xeon).", "r²SCAN DFPT permittivity and Born charges with their ground state (34 atoms, 32 k-points, further k-points of its own for the field's response): 17 s on 16 vCPUs (AMD EPYC).", "r²SCAN+rVV10 single point with band energies, 4 runs (34 atoms, 32 k-points): from 5 s (bands at 1 k-point) to 44 s (bands at 197 k-points) on 16 vCPUs, summing to 83 s.", "Together these used 4.1 vCPU-hours."]}}